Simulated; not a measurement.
{"formula": "Ca2LaZn2Ga2", "space_group": "R-3m", "property": "plasma frequency and Fermi velocity", "method": {"name": "r²SCAN", "program": "The DFT code and BoltzTraP2 26.3.1", "known_error": "In our tests on 28 metals, its plasma frequencies missed the measured ones by 13% in the median and were mostly too high, most of all in the magnets Fe and FeSn, at 1.7 and 2.6 times the measured."}, "notes": ["BoltzTraP2 interpolated the bands from 306 irreducible k-points. The sums over the Fermi surface are at 300 K, without spin–orbit coupling. The plasma frequency is Drude's, unscreened. All electrons are taken to have one mean free path λ, which isn't calculated. Correlations that make electrons heavier are left out."], "structure": {"cell": {"a": 4.424, "c": 32.411}, "sites": [["Ca", "6c", 0, 0, 0.1196], ["La", "3a", 0, 0, 0], ["Zn", "6c", 0, 0, 0.3961], ["Ga", "6c", 0, 0, 0.2699]], "relaxed_in": "r²SCAN", "starting_structure": "a calculated one from the Alexandria database"}, "values": {"plasma_frequency_eV": 3.3, "rms_fermi_velocity_1e5_m_per_s": 4.75, "resistivity_times_mean_free_path_1e-16_ohm_m2": 22.8, "lowest_plasma_frequency_eV": 2.99, "highest_plasma_frequency_eV": 3.84, "resistivity_times_mean_free_path_along_best_axis_1e-16_ohm_m2": 17.1, "resistivity_times_mean_free_path_along_worst_axis_1e-16_ohm_m2": 27.4}, "ground_state": {"method": "r²SCAN", "program": "dft", "energy_above_hull_meV_per_atom": 22, "magnetic_order": "none"}, "notes_on_the_results": {"notes": ["The plasma frequency is 2.99 eV in the ab plane and 3.84 along c, with a root mean square of 3.30. On their own k-mesh, these sums have 0.48 states per eV and atom at the Fermi level.", "The resistivity times λ is 27.4 × 10⁻¹⁶ Ω m² in the ab plane and 17.1 along c, with a harmonic mean of 22.8."]}, "run_times": {"this_property": ["r²SCAN single point with band energies, 2 runs (7 atoms, 338 k-points): 18 s (bands at 60 k-points) and 25 s (bands at 130 k-points) on 4 vCPUs (AMD EPYC).", "r²SCAN single point with band energies, 3 runs (7 atoms, 338 k-points): from 11 s (bands at 306 k-points) to 17 s (bands at 320 k-points) on 16 vCPUs (AMD EPYC), summing to 44 s.", "BoltzTraP2, band interpolation and Boltzmann transport, 3 runs (7 atoms, 7 bands): from 5 s (60 irreducible k-points) to 7 s (306 irreducible k-points) on 4 vCPUs (AMD EPYC), summing to 18 s.", "Together these used 16 vCPU-minutes."]}}